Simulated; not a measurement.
{"formula": "Ag4Ir6O19", "space_group": "Imm2", "property": "relaxed structure and formation energy", "method": {"name": "r²SCAN", "program": "our DFT code", "known_error": "On oxides and halides in our tests, it missed measured formation enthalpies by 0.07 eV per atom and volumes by 1% on average. Its competing phases and elements may have used any of our builds. Put on one zero, their energies agreed within 0.13 meV per atom in nine of ten, but about one magnetic run in fifty ended in another state."}, "notes": ["A learned potential took the relaxation's first steps, and DFT finished it. No distortion of lower symmetry was looked for, except any that an order of spins or orbitals brings, so the crystal may be unstable against one.", "The values with spin–orbit coupling rest on a further run, with no atom moved and the spins started along c. All the others leave it out. In our tests on six compounds, our DFT code and VASP differed by 0.01 eV per atom on average in the coupling's effect on the formation energy.", "The hull is built from a list of measured and predicted phases of these elements, in the same method. Most of those were relaxed by a learned potential and then loosely by DFT, which in a few left the potential's cell as it was.", "In our tests the cohesive energies of 22 transition metals missed by 0.4 eV per atom on average, and a compound carries its elements' errors in proportion.", "The states at the Fermi level are averaged over about 0.1 eV.", "A label such as Ag1 counts that element's sites, in the structure's order.", "The formation energy is relative to fcc Ag, fcc Ir and O₂ molecules.", "Our list of phases has no other structure of this formula, so none was compared.", "Without a U, r²SCAN can turn an insulating oxide or halide with moments into a metal.", "r²SCAN can give a metal moments that are too large, or that the real one lacks, and can choose the wrong order."], "caution": "Some of these results are doubtful; see the notes after them.", "values": {"formation_energy_eV_per_atom": -0.57, "energy_above_hull_meV_per_atom": 82, "cohesive_energy_eV_per_atom": 4.3, "band_gap_eV": 0.0, "states_at_fermi_level_per_eV_per_atom": 0.52, "unenhanced_sommerfeld_coefficient_mJ_per_K2_per_mol_of_atoms": 1.23, "density_g_per_cm3": 7.79, "volume_Å3_per_atom": 13.88, "magnetic_order": "antiferromagnetic", "kind_of_order_is_decided_in_this_method": false, "net_moment_μB_per_formula_unit": 0.0, "formation_energy_with_spin_orbit_eV_per_atom": -0.591, "band_gap_with_spin_orbit_eV": 0.0, "states_at_fermi_level_with_spin_orbit_per_eV_per_atom": 0.58, "dimensions_of_bonding": 3, "is_polar": true, "nearest_neighbours_Å": {"Ir–O": 1.87, "Ag–O": 2.08}, "neighbours": {"Ag1": "4 O (3 at 2.09 to 2.23 and 1 at 2.60 Å) [AgO₄ square, uneven bonds, angles 69 to 103°]", "Ag2": "4 O (1 at 2.08, 1 at 2.10 and 2 at 2.38 Å, the nearest two 175° apart) [AgO₄ square, uneven bonds, angles 75 to 99°]", "Ir1, Ir2, Ir3 and Ir4": "6 O at 1.87 to 2.00 Å [IrO₆ octahedron, angles 78 to 100°]", "O1 and O3": "2 Ir at 1.97 to 2.00 Å (97 to 99° apart) and 2 Ag at 2.38 to 2.60 Å", "O2": "4 Ag (2 at 2.08 and 2 at 2.09 Å)", "O4 and O7": "2 Ir at 1.94 to 1.99 Å (99 to 102° apart) and 1 Ag at 2.23 to 2.38 Å", "O5, O8 and O10": "2 Ir at 1.87 to 1.90 Å (133 to 134° apart)", "O6 and O9": "2 Ir at 1.92 to 1.96 Å and 1 Ag at 2.10 to 2.16 Å"}, "shortest_distances_of_other_pairs_Å": {"Ir–Ir": 2.99, "Ag–Ag": 3.05, "Ag–Ir": 3.15}, "lowest_mixture_of_other_formulas": [{"formula": "Ag2Ir2O7", "space_group": "Fd-3m", "share_of_atoms": 0.759, "formation_energy_eV_per_atom": -0.6, "structure_is_from": "Alexandria"}, {"formula": "IrO2", "space_group": "P4_2/mnm", "share_of_atoms": 0.207, "formation_energy_eV_per_atom": -0.949, "structure_is_from": "the Materials Project"}, {"formula": "O2", "space_group": "C2/m", "share_of_atoms": 0.035, "formation_energy_eV_per_atom": -0.028, "structure_is_from": "the Materials Project"}], "energy_above_that_mixture_meV_per_atom": 82}, "structure": {"cell": {"a": 9.248, "b": 9.358, "c": 9.304}, "sites": [["Ag", "4c", 0.3299, 0, 0], ["Ag", "4d", 0, 0.3368, 0.1998], ["Ir", "2a", 0, 0, 0.1993], ["Ir", "2a", 0, 0, 0.5216], ["Ir", "4c", 0.3384, 0, 0.3614], ["Ir", "4d", 0, 0.1642, 0.8555], ["O", "2b", 0, 0.5, 0.0039], ["O", "2b", 0, 0.5, 0.3517], ["O", "2b", 0, 0.5, 0.7231], ["O", "4c", 0.1347, 0, 0.8602], ["O", "4c", 0.2024, 0, 0.5124], ["O", "4c", 0.2075, 0, 0.1974], ["O", "4d", 0, 0.1362, 0.3571], ["O", "4d", 0, 0.1539, 0.654], ["O", "4d", 0, 0.1591, 0.0628], ["O", "8e", 0.154, 0.297, 0.8583]], "relaxed_in": "r²SCAN", "before_relaxation": {"source": "a calculated one from the Alexandria database", "space_group": "I23", "cell": {"a": 9.278}, "sites": [["Ag", "8c", 0.1365, 0.1365, 0.1365], ["Ir", "12e", 0.1646, 0.5, 0], ["O", "2a", 0, 0, 0], ["O", "12d", 0.3668, 0, 0], ["O", "24f", 0.0083, 0.2894, 0.3343]]}}, "notes_on_the_results": {"notes": ["The crystal's relaxation began in space group I23 with 29 atoms in the primitive cell, and didn't keep that symmetry.", "Through its 4 O, each Ag shares edges with 1 Ag and 1 Ir, and corners with 2 Ag (Ag–O–Ag 117°) and 4 Ir. Through its 6 O, each Ir shares edges with 0 to 2 Ag and 1 Ir, and corners with 2 to 3 Ag and 4 Ir (Ir–O–Ir 128 to 134°).", "The magnetic order is undecided, since the orders that were compared may have ended in different structures or states.", "Against the structure on which the magnetic orders were first compared, the lowest one's relaxation shifts atoms by up to 1.22 Å."]}, "run_times": {"relaxation_and_ground_state": ["The learned potential PET-MAD, first guess at the structure, which DFT may not use (29 atoms): 8 s on 4 vCPUs (AMD EPYC).", "Our DFT code, r²SCAN single point, 6 runs (29 atoms): from 13 s (3×3×3 k-mesh, spin-polarised) to 83 s (4×4×4 k-mesh, spin-polarised, light settings) on 4 vCPUs, summing to 4.8 min.", "Our DFT code, r²SCAN single point, 19 runs (spin-polarised): from 18 s (29 atoms, 5×5×5 k-mesh, light settings) to 5.0 min (58 atoms, 64 k-points, light settings) on 16 vCPUs, summing to 19 min.", "Our DFT code, r²SCAN relaxation, 10 runs: from 36 s (29 atoms, 256 k-points, 5 steps) to 23 min (58 atoms, 128 k-points, spin-polarised, 27 steps) on 16 vCPUs, summing to 56 min.", "Our DFT code, r²SCAN single point with band energies (58 atoms, 128 k-points, bands at 78 k-points, spin-polarised): 7.8 min on 16 vCPUs (Intel Xeon).", "Our DFT code, r²SCAN single point with density of states (58 atoms, 30 k-points, 240-point k-mesh for the density of states, spin-polarised): 1.7 min on 16 vCPUs (AMD EPYC).", "Our DFT code, r²SCAN+SOC single point with density of states (58 atoms, 30 k-points, 240-point k-mesh for the density of states): 7.2 min on 16 vCPUs (Intel Xeon).", "Together these used 25 vCPU-hours."]}}